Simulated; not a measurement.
{"formula": "CuTa2O6", "space_group": "P-1", "property": "relaxed structure and formation energy", "method": {"name": "r²SCAN", "program": "dft", "known_error": "On oxides and halides in our tests, it missed measured formation enthalpies by 0.07 eV per atom and volumes by 1% on average. Its competing phases and elements may have used one too. Put on one zero, their energies agreed within 0.13 meV per atom in nine of ten, but about one magnetic run in fifty ended in another state."}, "notes": ["A learned potential took the relaxation's first steps, and DFT finished it. No distortion of lower symmetry was looked for, except any that an order of spins or orbitals brings, so the crystal may be unstable against one.", "The values with spin–orbit coupling rest on a further run, with no atom moved and the spins started along c. All the others leave it out.", "The hull is built from a list of measured and predicted phases of these elements, in the same method. Most of those were relaxed by a learned potential and then loosely by DFT, which in a few left the potential's cell as it was.", "In our tests the cohesive energies of 22 transition metals missed by 0.4 eV per atom on average, and a compound carries its elements' errors in proportion.", "A label such as O1 counts that element's sites, in the structure's order.", "The formation energy is relative to fcc Cu, bcc Ta and O₂ molecules.", "Its gap is called direct or indirect in the zone of the magnetic cell, which is twice as large as the crystal's primitive cell and folds its bands.", "r²SCAN can choose the wrong magnetic order, or give one to a crystal that really has none."], "caution": "Some of these results are doubtful; see the notes after them.", "values": {"formation_energy_eV_per_atom": -2.513, "energy_above_hull_meV_per_atom": 62, "cohesive_energy_eV_per_atom": 6.61, "band_gap_eV": 1.67, "gap_is_direct": false, "least_direct_gap_eV": 1.87, "density_g_per_cm3": 7.75, "volume_Å3_per_atom": 12.41, "magnetic_order": "antiferromagnetic", "kind_of_order_is_decided_in_this_method": true, "net_moment_μB_per_formula_unit": 0.0, "formation_energy_with_spin_orbit_eV_per_atom": -2.51, "band_gap_with_spin_orbit_eV": 1.66, "dimensions_of_bonding": 3, "is_polar": false, "nearest_neighbours_Å": {"Ta–O": 1.8, "Cu–O": 1.94}, "neighbours": {"Cu": "6 O (2 at 1.94, 2 at 1.98 and 2 at 2.81 Å) [CuO₄ square, angles 87 to 93°; 2 more O at 3.14 Å]", "Ta": "6 O at 1.80 to 2.26 Å [TaO₆ octahedron, uneven bonds, angles 74 to 108°]", "O1": "2 Ta at 1.88 and 2.26 Å and 1 Cu at 1.98 Å", "O2": "1 Ta at 1.80 Å and 2 Cu at 1.94 and 2.81 Å", "O3": "3 Ta (1 at 1.98, 1 at 2.01 and 1 at 2.16 Å)"}, "shortest_distances_of_other_pairs_Å": {"Ta–Ta": 3.24, "Cu–Ta": 3.4, "Cu–Cu": 3.85}, "lowest_mixture_of_other_formulas": [{"formula": "Ta2O5", "space_group": "C2/c", "share_of_atoms": 0.778, "formation_energy_eV_per_atom": -3.09, "structure_is_by_analogy": true}, {"formula": "CuO", "space_group": "C2/c", "share_of_atoms": 0.222, "formation_energy_eV_per_atom": -0.771, "structure_is_from": "the Materials Project"}], "energy_above_that_mixture_meV_per_atom": 62}, "measured": ["Measured on CuTa2O6 (phase not stated): band gap 2.4 eV.", "Measured on CuTa2O6 (phase not stated): band gap 2.4 eV (approximate)."], "structure": {"cell": {"a": 3.85, "b": 5.157, "c": 6.447, "alpha": 67.7, "beta": 79.51, "gamma": 71}, "sites": [["Cu", "1a", 0, 0, 0], ["Ta", "2i", 0.1672, 0.2759, 0.3627], ["O", "2i", 0.0128, 0.6831, 0.2949], ["O", "2i", 0.241, 0.2029, 0.1032], ["O", "2i", 0.3141, 0.8219, 0.5727]], "relaxed_in": "r²SCAN", "before_relaxation": {"source": "a calculated one from the Open Quantum Materials Database", "space_group": "P-1", "cell": {"a": 3.816, "b": 5.124, "c": 6.422, "alpha": 67, "beta": 77.53, "gamma": 71.03}, "sites": [["Cu", "1a", 0, 0, 0], ["Ta", "2i", 0.1752, 0.2805, 0.3556], ["O", "2i", 0.0162, 0.6897, 0.2935], ["O", "2i", 0.2657, 0.2141, 0.0879], ["O", "2i", 0.3098, 0.821, 0.5723]]}}, "notes_on_the_results": {"notes": ["Through its 6 O, Cu shares edges with 2 Cu, and corners with 8 Ta. Through its 6 O, Ta shares edges with 3 Ta, and corners with 4 Cu and 2 Ta (Ta–O–Ta 150°).", "Another structure of this formula, one from OQMD in space group Pmmm, lies 60 meV per atom below the crystal. That structure has a formation energy of −2.573 eV per atom and 11.8 Å³ per atom, and is listed with 36 atoms in its primitive cell. On its own mesh of k-points, that structure's gap is 1.1 eV in r²SCAN (a full calculation may find another magnetic order, and a gap that differs by about 1 eV).", "Another structure of this formula, one from the Materials Project in space group P4_2/mnm, lies 22 meV per atom below the crystal.", "A non-collinear magnetic order, of which none was calculated, is likely to be lower.", "Without a U, the gap in r²SCAN of a compound with moments on an open d shell can be several times too narrow."]}, "run_times": {"relaxation_and_ground_state": ["The learned potential PET-MAD, first guess at the structure, which DFT may not use (9 atoms): 14 s on 4 vCPUs (AMD EPYC).", "r²SCAN single point, 8 runs (9 atoms): from 7 s (90 k-points, light settings) to 16 s (120 k-points, spin-polarised, light settings) on 4 vCPUs (AMD EPYC), summing to 1.7 min.", "r²SCAN single point, 11 runs (spin-polarised): from 7 s (18 atoms, 50 k-points, light settings) to 21 s (9 atoms, 392 k-points) on 16 vCPUs (AMD EPYC), summing to 2.2 min.", "r²SCAN relaxation (9 atoms, 100 k-points, spin-polarised, 6 steps): 11 s on 16 vCPUs (AMD EPYC).", "r²SCAN single point with band energies, 4 runs (18 atoms, spin-polarised): from 8 s (30 k-points, bands at 14 k-points) to 35 s (196 k-points, bands at 164 k-points) on 16 vCPUs (AMD EPYC), summing to 91 s.", "r²SCAN+SOC single point with band energies (18 atoms, 30 k-points, bands at 14 k-points): 71 s on 16 vCPUs (AMD EPYC).", "Together these used 88 vCPU-minutes."]}}